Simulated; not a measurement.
{"formula": "Sc2Ti2O7", "space_group": "C2/m", "property": "Raman spectrum", "method": {"name": "harmonic modes at Γ, from force constants, Born charges and Raman tensors by perturbation theory in r²SCAN, with Placzek's formula for a powder's areas at 532 nm and 300 K, off resonance", "program": "The DFT code, with our own scripts for the modes, their symmetries and their areas", "known_error": "In our tests on 40 insulators, half of 110 measured Raman lines were met within 1.4%, and nine in ten within 7%; the line of largest area was the one that is measured strongest in 8 of 10 crystals (whose spectra we took from memory), and no efficiency was set against a measured one."}, "notes": ["Strongest means of largest area. Widths aren't calculated, and a narrow line may stand taller.", "Only a few kinds of bond are examined in naming a mode's motion, so it may also stretch others.", "The remaining notes are on the crystal's structure and ground state.", "In a wide-gap oxide of Ti, V, Nb, Ta, Mo or W, the gap in r²SCAN is typically 0 to 15% below the measured edge of absorption, by our tests."], "caution": "Some of these results are doubtful; see the notes after them.", "structure": {"cell": {"a": 6.364, "b": 8.892, "c": 5.171, "beta": 100.38}, "sites": [["Sc", "4g", 0, 0.3126, 0], ["Ti", "4i", 0.2542, 0, 0.395], ["O", "2c", 0, 0, 0.5], ["O", "4i", 0.4318, 0, 0.7315], ["O", "8j", 0.2288, 0.1724, 0.1996]], "relaxed_in": "r²SCAN", "starting_structure": "a calculated one from the Materials Project"}, "values": {"lines_allowed_by_symmetry": 15, "strongest_line_cm-1": 334, "strongest_line_percent_of_area": 16, "strongest_line_efficiency_1e-9_per_cm_per_sr": 170, "total_efficiency_1e-9_per_cm_per_sr": 1000, "lines": [{"frequency_cm-1": 103, "symmetry": "Bg", "area_percent_of_strongest": 9, "kinetic_energy_and_motion": "O 75%, Ti 24%"}, {"frequency_cm-1": 206, "symmetry": "Bg", "area_percent_of_strongest": 39, "kinetic_energy_and_motion": "Sc 90%"}, {"frequency_cm-1": 215, "symmetry": "Ag", "area_percent_of_strongest": 70, "kinetic_energy_and_motion": "O 45%, Sc 30%, Ti 25%"}, {"frequency_cm-1": 248, "symmetry": "Bg", "area_percent_of_strongest": 28, "kinetic_energy_and_motion": "Sc 61%, Ti 20%, O 19%"}, {"frequency_cm-1": 310, "symmetry": "Ag", "area_percent_of_strongest": 36, "kinetic_energy_and_motion": "O 50%, Sc 46%"}, {"frequency_cm-1": 334, "symmetry": "Bg", "area_percent_of_strongest": 100, "kinetic_energy_and_motion": "O 95%"}, {"frequency_cm-1": 346, "symmetry": "Ag", "area_percent_of_strongest": 19, "kinetic_energy_and_motion": "O 74%, Ti 24%"}, {"frequency_cm-1": 352, "symmetry": "Ag", "area_percent_of_strongest": 43, "kinetic_energy_and_motion": "O 51%, Ti 43%"}, {"frequency_cm-1": 413, "symmetry": "Bg", "area_percent_of_strongest": "<1", "kinetic_energy_and_motion": "O 51%, Sc 29%, Ti 20%"}, {"frequency_cm-1": 424, "symmetry": "Ag", "area_percent_of_strongest": 51, "kinetic_energy_and_motion": "O 48%, Ti 37%, Sc 15%"}, {"frequency_cm-1": 437, "symmetry": "Bg", "area_percent_of_strongest": 50, "kinetic_energy_and_motion": "O 75%, Sc 18%"}, {"frequency_cm-1": 511, "symmetry": "Ag", "area_percent_of_strongest": 24, "kinetic_energy_and_motion": "O 55%, Ti 44%"}, {"frequency_cm-1": 656, "symmetry": "Ag", "area_percent_of_strongest": 49, "kinetic_energy_and_motion": "O 81%, Ti 19%; stretches Ti–O"}, {"frequency_cm-1": 723, "symmetry": "Bg", "area_percent_of_strongest": 25, "kinetic_energy_and_motion": "O 77%, Ti 22%; stretches Ti–O"}, {"frequency_cm-1": 812, "symmetry": "Ag", "area_percent_of_strongest": 67, "kinetic_energy_and_motion": "O 95%; stretches Ti–O"}], "optical_modes_by_where_symmetry_allows_them": {"Raman": "8Ag + 7Bg", "infrared": "6Au + 9Bu"}, "mean_electronic_permittivity": 4.28}, "ground_state": {"method": "r²SCAN", "program": "dft", "energy_above_hull_meV_per_atom": 10, "magnetic_order": "none"}, "notes_on_the_results": {"notes": ["The line at 215 cm⁻¹ is 70% as strong as the strongest, so the calculation's error could make them change places.", "In the vibration at 334 cm⁻¹, with the largest move of an atom taken as 0.1 Å, the first-order changes of length include −0.08 to +0.08 Å for Sc–O (2.05 to 2.17 Å long, and changing most at 2.16).", "For the three strongest lines, the sites with at least 15% of the kinetic energy are: O2 (59%) and O3 (36%) in the Bg line at 334 cm⁻¹; O3 (43%), Sc (30%) and Ti (25%) in the Ag line at 215 cm⁻¹; O3 (87%) in the Ag line at 812 cm⁻¹. An element's sites are numbered in the structure's order.", "A separate calculation of its harmonic spectrum, by frozen waves, found no imaginary mode at its own wavevectors."]}, "run_times": {"this_property": ["r²SCAN DFPT Γ-point phonons, permittivity and Born charges with their ground state (11 atoms, 75 k-points, further k-points of its own for the field's response): 88 s on 4 vCPUs (Intel Xeon Platinum 8488C).", "r²SCAN DFPT Raman tensors and χ⁽²⁾ with their ground state (11 atoms, 3×3×3 k-mesh, 4×4×4 k-mesh for the density and further k-points of its own for the field's response): 24 s on 16 vCPUs (AMD EPYC).", "Together these used 12 vCPU-minutes."]}}